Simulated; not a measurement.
{"formula": "CaMn2O4", "space_group": "Pbcm", "property": "sound speeds, the Debye temperature, and rough estimates of the thermal conductivity", "method": {"name": "Christoffel's equation for sound, starting from the crystal as relaxed in r²SCAN+rVV10", "program": "dft", "run_in": "r²SCAN+rVV10", "by_quantity": ["Debye temperature, longitudinal speed of sound, transverse speed of sound: r²SCAN+rVV10, from the elastic constants"], "in_general": "The elastic constants, from strained cells in the ground state's own method, give the speeds and the Debye temperature. Cahill's model gives the conductivity of a glass, and Slack's formula a rough one for the crystal, with no scattering calculated and the anharmonicity guessed from Poisson's ratio. In our test on 51 measured crystals, with r²SCAN's elastic constants, Slack's was typically off by a factor of 2.6, either way. The ground state's own program gives the stresses. Our own scripts fit the elastic constants to them, and apply the published formulas."}, "structure": {"cell": {"a": 3.143, "b": 9.89, "c": 9.649}, "sites": [["Ca", "4d", 0.1845, 0.1468, 0.25], ["Mn", "8e", 0.2983, 0.6133, 0.5681], ["O", "4c", 0.0975, 0.25, 0], ["O", "4d", 0.3062, 0.8165, 0.25], ["O", "8e", 0.3007, 0.527, 0.1079]], "relaxed_in": "r²SCAN+rVV10", "starting_structure": "a measured one from the Crystallography Open Database"}, "values": {"longitudinal_sound_speed_of_a_polycrystal_in_km/s": 7.16, "shear_sound_speed_of_a_polycrystal_in_km/s": 4.13, "Debye_mean_of_the_sound_speeds_in_km/s": 4.57, "highest_sound_speed_in_any_direction_in_km/s": 8.28, "lowest_sound_speed_in_any_direction_in_km/s": 3.82, "acoustic_impedance_of_a_polycrystal_in_MRayl": 33.9, "Debye_temperature_from_the_elastic_constants_in_K": 617, "least_lattice_thermal_conductivity_at_300_K_by_Cahill's_model_in_W/(m_K)": 1.38, "lattice_thermal_conductivity_at_300_K_by_Slack's_formula_in_W/(m_K)": 8.2}, "notes_on_the_results": {"notes": ["Sound, from the elastic constants by the DFT code's r²SCAN+rVV10: in a polycrystal 7.16 km/s lengthwise and 4.13 in shear, from a bulk modulus of 135 GPa, a shear modulus of 81.0 GPa and a density of 4.74 g/cm³. Its acoustic impedance is 33.9 MRayl.", "The three waves' speeds in km/s are 6.56, 4.05 and 3.84 along a; 6.81, 4.54 and 4.05 along b; 8.28, 4.54 and 3.84 along c. Over all directions they range from 3.82 to 8.28.", "Debye temperature: 617 K, from a mean speed of 4.57 km/s, which is over the single crystal's directions and weights the slowest waves most.", "Cahill's model gives 1.38 W/(m K) at 300 K for the conductivity that its lattice would have as a glass, which is roughly the least that it could have.", "Slack's formula gives 8.2 W/(m K) at 300 K, for 28 atoms in the primitive cell and a Grüneisen parameter of 1.50, which is only guessed from Poisson's ratio, 0.25. No scattering of phonons was calculated."]}, "run_times": {"this_calculation": ["r²SCAN+rVV10 relaxation in a fixed cell for the elastic constants, 7 runs (56 atoms, 45 k-points, spin-polarised): from 54 s (2 steps) to 2.1 min (4 steps) on 16 vCPUs, summing to 11 min."]}}